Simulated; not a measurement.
{"formula": "ScAlCO", "space_group": "P6_3mc", "property": "point defect", "of": {"defect": "Sc vacancy"}, "method": {"name": "DD-RSH-CAM supercell at one k-point, with the atoms held where r²SCAN left them after a search in PBEsol, and corrected for its size", "program": "VASP 6.6.1, with our DFT code for the band gap and the permittivities, and pydefect 0.10.1 for the correction"}, "notes": ["Charges from +3 to −3 were calculated, in a supercell of 72 atoms whose images lie 9.7 Å apart. There, at one mean-value k-point, away from Γ, VASP relaxed 30 defect structures with PBEsol, and then, with r²SCAN, the best at each charge that the defect held. A relaxation stops, often at its first step in the second functional, once it is predicted to gain under 4 meV more in the first or 8 meV in the second, and that gain is counted. One that runs out of steps may have up to 50 meV left. The size correction (after Kumagai and Oba) uses a static permittivity of 13 to 22 by axis.", "At a charge of −1 or above, the vacancy's holes can bond the anions around it in many ways. So further starting structures brought those anions together, or moved one towards the empty site. The most promising new structures, if any, were also relaxed in r²SCAN, and count where it finds them clearly lower. A still lower one isn't ruled out.", "Only the nearest neighbours are listed, so longer bonds may be left out.", "In our tests on nine oxides of Zn, Cd or main-group metals, DD-RSH-CAM's gap was always wider than the measured one, by 0.7 eV on average. So this gap may be too wide, and levels may lie nearer one edge or both than is given.", "The remaining notes are on the crystal's structure and ground state.", "The gap in r²SCAN is typically 20 to 30% too narrow, by our tests."], "caution": "Some of these results are doubtful; see the notes after them.", "structure": {"cell": {"a": 3.245, "c": 10.177}, "sites": [["Sc", "2b", "1/3", "2/3", 0], ["Al", "2a", 0, 0, 0.2167], ["C", "2b", "1/3", "2/3", 0.6381], ["O", "2a", 0, 0, 0.3932]], "relaxed_in": "r²SCAN", "starting_structure": "a calculated one from the Materials Project"}, "values": {"host_band_gap_eV": 2.49, "stable_charges": null, "transition_levels": [{"charges": "+3/-2", "above_valence_band_eV": null, "below_conduction_band_eV": null}, {"charges": "-2/-3", "above_valence_band_eV": 1.2, "below_conduction_band_eV": 1.29}]}, "ground_state": {"method": "r²SCAN", "program": "our DFT code", "energy_above_hull_meV_per_atom": 0, "magnetic_order": "none"}, "notes_on_the_results": {"notes": ["VASP then ran DD-RSH-CAM on eight of the defect's structures and on the perfect cell, with the atoms held. Those are the states that were stable in r²SCAN or might become so, and the hybrid hasn't tested any other charge. The valence-band top is the perfect cell's highest level, moved by r²SCAN's step from its k-point to the true top, and the gap of 2.5 eV is DD-RSH-CAM's by our DFT code. DD-RSH-CAM's share of exact exchange falls from 100% at short range to 14% at long range, which is the inverse of the crystal's electronic permittivity, and is half way between at 0.3 Å.", "As the Fermi level rises through the gap, the defect's charge seems to go from +3 to −2, then −3. (+3/−2) isn't settled: at a charge of 0, its hole might trap itself in so polar a crystal, and no distortion that would trap it was calculated. The charge of +3 may not be stable at all, since the state at a charge of 0 may lie lower. (−2/−3) lies 1.20 eV above the valence-band top and 1.29 eV below the conduction-band bottom.", "Counting from the valence-band top, the study from r²SCAN's energies, in HSE06's gap of 2.2 eV, has (+3/−2) unsettled at 0.60 eV; (−2/−3) at 0.70 eV. That puts (−2/−3) 1.48 eV below HSE06's conduction-band bottom. That study's energy at a charge of −2 isn't plain r²SCAN's, whose self-interaction tends to spread a carrier. The trapped hole's energy is taken from its orbital, as calculated in the same structure without that carrier. Not all of that study's levels are settled.", "At a charge of −3, its 3 nearest O (at first 2.17 Å away) move about 0.25 Å outwards, and its 3 nearest C (at first 2.34 Å away) move about 0.1 Å outwards. At a charge of −2, with one unpaired electron and 57% of the atoms' spin on three C, its 3 nearest O (at first 2.17 Å away) move about 0.25 Å outwards, and its 3 nearest C (at first 2.34 Å away) move about 0.1 Å outwards. At a charge of +3, one C atom nearby moves 2.4 Å, into the empty site, and then has 2 C at 1.36 Å.", "With self-interaction taken out, the study in r²SCAN traps a hole 0.70 eV from the valence-band top, at a charge of −2. Methods can differ by half an eV or more on such a carrier, even on one structure.", "These further numbers aren't settled. By DD-RSH-CAM's own states, at +3, +2, +1, 0, −1, −2 and −3, (0/−1) lies 0.58 eV inside the valence band, and (+3/−2) lies 0.81 eV above the valence-band top. The energy of so spread a hole depends on the cell. At its one k-point, the perfect crystal's highest filled level lies 0.23 eV below the valence-band top, and the hole gains up to 0.27 eV by exchange with itself.", "The study in r²SCAN has these doubts, which the hybrid hasn't tested. With the Fermi level at the valence-band top, Al on Sc's site and a distant vacancy of Al together cost 0.9 eV less, so there this vacancy may turn into such a pair."], "on_the_method": {"known_error": "This sort of defect wasn't checked systematically, but donors' levels deeper than 0.1 eV were 0.4 eV from measured ones on average, and anion vacancies' 0.2 eV."}}, "run_times": {"this_property": ["Our DFT code, r²SCAN DFPT permittivity and Born charges with their ground state (8 atoms, 243 k-points, 576-point k-mesh for the density and further k-points of its own for the field's response): 20 s on 4 vCPUs (AMD EPYC 9R45).", "Our DFT code, RPA@r²SCAN dielectric matrix at one q-point with its ground state (8 atoms, 9 k-points, 833 empty bands, 150 eV screening cutoff): 13 s on 4 vCPUs (AMD EPYC).", "Our DFT code, DD-RSH-CAM single point (8 atoms, 147 k-points): 19 s on 16 vCPUs (AMD EPYC).", "Our DFT code, DD-RSH-CAM's screened stand-in single point with band energies (8 atoms, 147 k-points, bands at 2 k-points): 32 s on 16 vCPUs (AMD EPYC).", "Our DFT code, r²SCAN single point (8 atoms, 147 k-points): 4 s on 4 vCPUs (Intel Xeon 6975P-C).", "Our DFT code, HSE06 single point with band energies (8 atoms, 147 k-points, bands at 2 k-points): 23 s on 16 vCPUs (AMD EPYC).", "Our DFT code, r²SCAN single point with band energies (8 atoms, 243 k-points, bands at 4 k-points): 5 s on 4 vCPUs (AMD EPYC).", "Our DFT code, r²SCAN DFPT Γ-point phonons, permittivity and Born charges with their ground state (8 atoms, 243 k-points, 576-point k-mesh for the density and further k-points of its own for the field's response): 21 s on 16 vCPUs (AMD EPYC).", "pydefect, finite-size charge corrections, 45 runs: 2 to 4 s each on 4 vCPUs, summing to 2.1 min.", "Its runs, timed or not, include those on the perfect crystal, and the semilocal search for the defect's structures."]}}